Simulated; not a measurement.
{"material": "amorphous Si₅₇N₂₈H₁₅ at 2.643 g/cm³", "family": "covalent amorphous films", "design": {"base": "Si", "second": "H", "second_percent": 15, "third": "N", "third_percent": 28, "fourth": null, "fourth_percent": 0, "packing": 104}, "nominal_atomic_percent": {"H": 15.0, "N": 28.0, "Si": 57.0}, "method": "One cell of this glass, which learned potentials quenched from the melt and DFT then relaxed. One cell's values scatter about the glass's. Springs hindered gas molecules from forming while it was hot, and where there is Si they also hinder any O from bonding to C or H. The density is an input. So fast a quench leaves far more dangling bonds than a real film has, and the composition may really crystallise or unmix. VASP then calculated the cells in r²SCAN+rVV10 at one k-point, without spin. A cell counts as relaxed if no force is over 0.15 eV/Å. A learned potential proposes how the ions follow a strain or a field, and directions in which it slides are pinned. That can leave one cell's modulus a fifth too high. The moduli are Voigt's averages, an upper bound. Neighbours are counted within 0.4 Å of the sum of their covalent radii but not across four-membered rings, and their means are over the atoms other than hydrogen. The mean bond length averages each kind of bond's median, and leaves out bonds to hydrogen. The formation energy is from the elements' crystals and molecules, whose runs had their own cutoff and k-meshes, with no correction. The electrons' responses are plain r²SCAN's. The spectrum is of independent electrons on a finer mesh, with the empty bands raised by HSE06's shift. The index is at 633 nm, from ε∞ in a finite field, with that spectrum's dispersion. A defect's absorption can pull a cell's index below √ε∞.", "check_against_measurements": {"summary": "Against measurements on deposited films, at their measured densities, this method's mean error, and its root-mean-square error in a change, were: Young's modulus 15% high and 31% (9 cases, and 4 with no value); index 31% high and 76% (10 cases, and 7 with no value); dielectric constant κ 4% low and 23% (13 cases, and 1 with no value). Over amorphous materials of all sorts, they were 1% high and 2% for 50 bond lengths, and 1% high and 13% for 53 coordination numbers. The index did no better than predicting no change. No formation energy or thermal conductivity was compared.", "properties": {"Young's modulus": {"bar": "missed, with an error in a change of 31%, against a bar of 22% and 143% for predicting no change", "least_change_taken_as_resolved": "37%"}, "dielectric constant κ": {"bar": "missed, with an error in a change of 23%, against a bar of 15% and 40% for predicting no change", "least_change_taken_as_resolved": "27%"}, "mean bond length": {"bar": "missed, with an error in a change of 2.7% among films, against a bar of 2% and 22% for predicting no change", "least_change_taken_as_resolved": "4%"}, "mean coordination number": {"bar": "missed, with an error in a change of 13% (15% among films), against a bar of 10% and 69% for predicting no change", "least_change_taken_as_resolved": "17%"}}, "failed": {"refractive index": "an error in a change of 76%, against a bar of 3.5% and 18% for predicting no change"}}, "atoms_in_the_cell": {"H": 17, "N": 31, "Si": 64}, "density_g_per_cm3": 2.643, "youngs_modulus_gpa": 153.81, "mean_coordination": 3.684, "mean_bond_length_angstrom": 1.997, "formation_energy_ev_per_atom": -0.366, "pressure_gpa": 4.815, "bulk_modulus_gpa": 114.432, "shear_modulus_gpa": 60.271, "hse06_gap_between_levels_at_gamma_ev": 0.487, "failures": ["It gave no response to a field. Its gap in r²SCAN is under 0.25 eV, which is too narrow for a finite field."], "structure_from_the_learned_potential": {"cubic_cell_side_angstrom": 11.221, "positions_angstrom": {"H": [[2.391, 9.665, 9.555], [3.509, 2.209, 2.933], [5.377, 6.913, 7.309], [5.391, 0.408, 4.446], [6.421, 4.961, 10.844], [1.239, 7.295, 9.383], [7.276, 6.436, 7.41], [1.641, 7.085, 3.469], [0.103, 6.713, 7.272], [4.502, 1.096, 7.699], [2.314, 6.974, 7.521], [8.668, 4.775, 7.122], [7.927, 3.966, 0.805], [2.508, 2.472, 6.782], [9.626, 9.117, 1.761], [0.217, 7.44, 1.689], [6.85, 10.937, 9.844]], "N": [[3.749, 9.925, 4.687], [4.562, 5.221, 3.955], [8.548, 8.984, 4.241], [8.197, 11.205, 2.524], [5.755, 0.234, 1.027], [1.735, 3.196, 1.111], [0.432, 1.406, 10.639], [5.469, 7.305, 0.528], [3.978, 7.738, 2.871], [1.121, 0.587, 1.919], [6.17, 9.279, 5.755], [3.784, 7.48, 9.241], [4.026, 9.701, 7.559], [6.453, 4.878, 5.853], [8.246, 11.147, 5.592], [3.629, 4.903, 6.539], [6.453, 7.097, 4.116], [2.536, 7.61, 0.421], [7.402, 9.352, 0.475], [10.583, 11.184, 3.927], [4.594, 2.737, 5.263], [2.286, 5.182, 10.304], [8.919, 6.428, 5.221], [6.586, 7.972, 9.279], [8.433, 8.565, 7.07], [4.733, 9.739, 10.503], [3.432, 10.263, 1.911], [4.09, 7.436, 5.631], [3.751, 5.299, 1.393], [6.01, 9.589, 3.0], [3.215, 0.984, 11.21]], "Si": [[1.494, 4.317, 9.027], [6.089, 8.644, 10.812], [9.001, 3.347, 9.405], [9.656, 0.156, 8.469], [4.215, 10.891, 0.508], [0.262, 8.534, 5.898], [9.251, 8.085, 5.589], [9.991, 5.048, 2.172], [1.518, 4.005, 4.443], [3.437, 0.12, 7.309], [1.164, 6.508, 4.746], [9.445, 2.76, 4.559], [3.135, 2.292, 4.385], [6.567, 6.023, 0.996], [7.215, 4.659, 7.38], [0.551, 3.497, 2.388], [1.052, 8.4, 0.906], [2.912, 4.217, 0.364], [1.689, 10.203, 2.218], [0.032, 2.579, 9.426], [2.863, 6.426, 6.295], [9.006, 8.642, 0.493], [4.498, 9.069, 6.018], [4.282, 9.439, 3.11], [11.011, 5.381, 7.879], [7.307, 2.287, 7.995], [8.169, 2.638, 0.178], [10.888, 9.163, 10.375], [5.0, 2.782, 8.663], [6.324, 2.845, 2.661], [6.081, 1.876, 0.638], [10.982, 3.788, 5.982], [7.445, 9.983, 6.657], [1.29, 0.261, 7.922], [2.435, 6.863, 10.101], [2.725, 0.072, 5.108], [10.394, 0.189, 10.711], [6.843, 8.745, 4.235], [3.893, 7.046, 1.295], [5.917, 4.769, 9.33], [5.29, 6.857, 8.759], [8.166, 4.122, 3.217], [10.938, 1.311, 2.802], [11.165, 9.612, 8.057], [0.762, 10.249, 4.403], [3.73, 9.194, 9.197], [3.127, 3.598, 7.559], [4.731, 6.885, 4.136], [7.408, 5.768, 4.663], [7.372, 0.056, 8.515], [4.853, 4.411, 5.437], [8.909, 6.336, 0.508], [7.879, 1.629, 5.807], [1.676, 1.523, 0.602], [6.874, 10.408, 1.776], [10.951, 1.737, 7.28], [9.19, 0.961, 1.404], [8.937, 10.682, 4.056], [5.899, 1.776, 4.638], [7.954, 7.46, 8.315], [10.245, 5.611, 4.452], [4.169, 2.413, 10.75], [9.271, 5.746, 9.451], [5.085, 4.721, 2.37]]}}, "structure_relaxed_by_dft": {"cubic_cell_side_angstrom": 11.221, "positions_angstrom": {"H": [[2.367, 9.687, 9.574], [3.621, 2.205, 2.916], [5.352, 6.899, 7.32], [5.343, 0.414, 4.408], [6.434, 4.912, 10.848], [1.199, 7.33, 9.402], [7.251, 6.454, 7.411], [1.65, 7.106, 3.443], [0.138, 6.737, 7.252], [4.516, 1.054, 7.73], [2.297, 7.016, 7.508], [8.713, 4.8, 7.127], [7.943, 3.97, 0.788], [2.577, 2.447, 6.855], [9.657, 9.057, 1.755], [0.182, 7.411, 1.684], [6.794, 10.949, 9.833]], "N": [[3.732, 9.908, 4.669], [4.58, 5.211, 3.959], [8.55, 8.991, 4.242], [8.192, 11.2, 2.524], [5.738, 0.226, 1.031], [1.737, 3.2, 1.092], [0.367, 1.454, 10.681], [5.462, 7.316, 0.52], [3.993, 7.728, 2.871], [1.124, 0.586, 1.935], [6.159, 9.308, 5.747], [3.762, 7.485, 9.256], [3.994, 9.702, 7.549], [6.467, 4.876, 5.882], [8.255, 11.141, 5.606], [3.651, 4.918, 6.557], [6.456, 7.103, 4.127], [2.512, 7.608, 0.442], [7.408, 9.354, 0.473], [10.587, 11.197, 3.928], [4.601, 2.736, 5.264], [2.249, 5.197, 10.315], [8.93, 6.44, 5.239], [6.576, 7.968, 9.279], [8.413, 8.569, 7.059], [4.725, 9.744, 10.498], [3.407, 10.24, 1.896], [4.102, 7.441, 5.634], [3.766, 5.295, 1.385], [6.001, 9.58, 2.991], [3.193, 0.984, 11.196]], "Si": [[1.508, 4.319, 9.008], [6.09, 8.66, 10.798], [9.023, 3.348, 9.423], [9.693, 0.099, 8.468], [4.194, 10.891, 0.504], [0.296, 8.503, 5.888], [9.272, 8.103, 5.59], [9.993, 5.098, 2.197], [1.554, 3.999, 4.373], [3.415, 0.131, 7.299], [1.227, 6.432, 4.695], [9.443, 2.778, 4.59], [3.154, 2.28, 4.346], [6.564, 6.051, 0.984], [7.262, 4.629, 7.395], [0.535, 3.503, 2.353], [1.027, 8.392, 0.939], [2.908, 4.221, 0.353], [1.67, 10.208, 2.259], [0.031, 2.62, 9.444], [2.86, 6.439, 6.293], [9.015, 8.633, 0.48], [4.489, 9.08, 6.01], [4.273, 9.434, 3.1], [11.047, 5.384, 7.816], [7.305, 2.291, 7.97], [8.148, 2.622, 0.168], [10.888, 9.2, 10.369], [5.042, 2.764, 8.683], [6.345, 2.842, 2.677], [6.071, 1.874, 0.659], [11.036, 3.766, 5.97], [7.43, 9.992, 6.663], [1.228, 0.207, 7.874], [2.403, 6.877, 10.11], [2.735, 0.082, 5.081], [10.35, 0.201, 10.719], [6.845, 8.753, 4.234], [3.883, 7.051, 1.299], [5.921, 4.787, 9.355], [5.263, 6.861, 8.772], [8.168, 4.135, 3.239], [10.94, 1.337, 2.799], [11.16, 9.55, 8.025], [0.757, 10.276, 4.458], [3.707, 9.207, 9.194], [3.178, 3.61, 7.587], [4.736, 6.88, 4.144], [7.416, 5.773, 4.681], [7.398, 0.06, 8.536], [4.866, 4.404, 5.45], [8.912, 6.315, 0.497], [7.861, 1.616, 5.801], [1.651, 1.521, 0.605], [6.868, 10.404, 1.777], [10.933, 1.739, 7.303], [9.186, 0.969, 1.418], [8.942, 10.686, 4.064], [5.893, 1.76, 4.635], [7.947, 7.458, 8.304], [10.27, 5.634, 4.473], [4.165, 2.409, 10.752], [9.29, 5.727, 9.41], [5.078, 4.704, 2.378]]}}, "run_times": ["melt and quenches on learned NEPs in LAMMPS, and an anneal on PET-MAD-S 1.6, 6 runs (111 to 112 atoms): 3,337 to 4,588 s each on 4 vCPUs (AMD EPYC, Intel Xeon).", "r²SCAN+rVV10 relaxation in VASP, 6 runs (111 to 112 atoms): 277 to 722 s each on 16 vCPUs (AMD EPYC).", "r²SCAN response to a field in VASP, with no result: 66 s on 16 vCPUs (AMD EPYC).", "r²SCAN+rVV10 elastic constants in VASP, 6 runs (111 to 112 atoms): 583 to 1,576 s each on 16 vCPUs (AMD EPYC, Intel Xeon).", "HSE06 levels in VASP, 4 runs (111 to 112 atoms): 97 to 166 s each on 16 vCPUs (AMD EPYC, Intel Xeon).", "r²SCAN optical spectrum in VASP, 4 runs (111 to 112 atoms): 312 to 821 s each on 16 vCPUs (AMD EPYC, Intel Xeon).", "r²SCAN response to a field in VASP, 3 runs (111 to 112 atoms): 855 to 1,987 s each on 16 vCPUs (AMD EPYC, Intel Xeon).", "r²SCAN+rVV10 force constants in VASP, 3 runs (111 to 112 atoms): 536 to 571 s each on 16 vCPUs (AMD EPYC, Intel Xeon)."]}